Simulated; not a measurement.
{"series": "Au on In's site in InP, at each charge, as a scatterer of heat", "what_changes": "the charge", "about": "These values are gathered from the members' own records, and the series may have further members that aren't given here. A pair of members is compared in the methods that have both. The methods disagree on it if two put it in opposite orders, each by more than any stated margin, and it's otherwise too close to tell if one is within that margin. Signs are counted likewise. A percentage is null where the mean size is within the margin. Agreement between methods doesn't show that they're right.", "quantities": [{"quantity": "the thermal resistivity that 1e20 defects per cm³ add at 300 K, in m K/kW", "methods_and_checks": ["Each value is from VASP's force constants in that method, our T-matrix for one defect, and phono3py's Boltzmann equation, with our own sum over the three lowest branches. HSE06 and PBEsol take part of their force constants from r²SCAN, so the three aren't independent. Scattering by free carriers is left out, and for dopants that give them the measured added resistivity is typically four times r²SCAN's. For other impurities r²SCAN's is typically off by a factor of 1.6, either way. Both missed our pass mark of 1.5. Defects nearly always lower the conductivity, so the tally of signs says little here."], "members": [{"member": "a charge of 0", "r²SCAN": 62.8, "HSE06": 71.5, "PBEsol": 50.4}, {"member": "a charge of −2", "r²SCAN": 29.2, "HSE06": 27.1, "PBEsol": 30.4}], "agreement": {"all methods": {"on_each_member's_sign": {"agree": 2, "disagree": 0}, "on_each_pair's_order": {"agree": 1, "disagree": 0}}, "HSE06 against r²SCAN": {"on_each_member's_sign": {"agree": 2, "disagree": 0}, "on_each_pair's_order": {"agree": 1, "disagree": 0}, "mean_difference": 3.3, "mean_absolute_difference_as_percent_of_the_mean_size": 11.7, "mean_absolute_difference_in_changes_between_members_as_percent_of_their_mean_size": 32.1}, "PBEsol against r²SCAN": {"on_each_member's_sign": {"agree": 2, "disagree": 0}, "on_each_pair's_order": {"agree": 1, "disagree": 0}, "mean_difference": -5.6, "mean_absolute_difference_as_percent_of_the_mean_size": 14.8, "mean_absolute_difference_in_changes_between_members_as_percent_of_their_mean_size": 40.5}}}, {"quantity": "the fall in the conductivity, as a mean over directions, at 300 K with 1e20 defects per cm³, in per cent", "methods_and_checks": ["Each value is from VASP's force constants in that method, our T-matrix for one defect, and phono3py's Boltzmann equation, with our own sum over the three lowest branches. HSE06 and PBEsol take part of their force constants from r²SCAN, so the three aren't independent. Scattering by free carriers is left out, and for dopants that give them the measured added resistivity is typically four times r²SCAN's. For other impurities r²SCAN's is typically off by a factor of 1.6, either way. Both missed our pass mark of 1.5. Defects nearly always lower the conductivity, so the tally of signs says little here."], "members": [{"member": "a charge of 0", "r²SCAN": 79.9, "HSE06": 83.4, "PBEsol": 72.5}, {"member": "a charge of −2", "r²SCAN": 64.9, "HSE06": 65.6, "PBEsol": 61.5}], "agreement": {"margin": 1.0, "all methods": {"on_each_member's_sign": {"agree": 2, "disagree": 0}, "on_each_pair's_order": {"agree": 1, "disagree": 0}}, "HSE06 against r²SCAN": {"on_each_member's_sign": {"agree": 2, "disagree": 0}, "on_each_pair's_order": {"agree": 1, "disagree": 0}, "mean_difference": 2.1, "mean_absolute_difference_as_percent_of_the_mean_size": 2.9, "mean_absolute_difference_in_changes_between_members_as_percent_of_their_mean_size": 18.7}, "PBEsol against r²SCAN": {"on_each_member's_sign": {"agree": 2, "disagree": 0}, "on_each_pair's_order": {"agree": 1, "disagree": 0}, "mean_difference": -5.4, "mean_absolute_difference_as_percent_of_the_mean_size": 7.5, "mean_absolute_difference_in_changes_between_members_as_percent_of_their_mean_size": 26.7}}}, {"quantity": "the guest's mean stiffness against being moved alone, as a change in per cent from that of the atom that it replaces", "methods_and_checks": ["Each value is from VASP's force constants in that method, our T-matrix for one defect, and phono3py's Boltzmann equation, with our own sum over the three lowest branches. HSE06 and PBEsol take part of their force constants from r²SCAN, so the three aren't independent. Scattering by free carriers is left out, and for dopants that give them the measured added resistivity is typically four times r²SCAN's. For other impurities r²SCAN's is typically off by a factor of 1.6, either way. Both missed our pass mark of 1.5."], "members": [{"member": "a charge of 0", "r²SCAN": -46.0, "HSE06": -48.0, "PBEsol": -34.0}, {"member": "a charge of −2", "r²SCAN": -56.0, "HSE06": -57.0, "PBEsol": -43.0}], "agreement": {"margin": 2.0, "all methods": {"on_each_member's_sign": {"agree": 2, "disagree": 0}, "on_each_pair's_order": {"agree": 1, "disagree": 0}}, "HSE06 against r²SCAN": {"on_each_member's_sign": {"agree": 2, "disagree": 0}, "on_each_pair's_order": {"agree": 1, "disagree": 0}, "mean_difference": -1.5, "mean_absolute_difference_as_percent_of_the_mean_size": 2.9, "mean_absolute_difference_in_changes_between_members_as_percent_of_their_mean_size": 10.0}, "PBEsol against r²SCAN": {"on_each_member's_sign": {"agree": 2, "disagree": 0}, "on_each_pair's_order": {"agree": 1, "disagree": 0}, "mean_difference": 12.5, "mean_absolute_difference_as_percent_of_the_mean_size": 24.5, "mean_absolute_difference_in_changes_between_members_as_percent_of_their_mean_size": 10.0}}}]}